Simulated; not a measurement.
{"formula": "Er2Co2Al", "space_group": "Immm", "property": "magnetic ground state among collinear orders", "method": {"name": "r²SCAN", "program": "our DFT code", "known_error": "On metals of V to Ni other than oxides and halides in our tests, it told rightly whether a magnet has a net moment or is an antiferromagnet in 82 of 96, made strong magnets' net moments 14% too large on average, and gave moments to 13 of 22 that have no magnetic order. Its competing phases and elements may have used one too. Put on one zero, their energies agreed within 0.13 meV per atom in nine of ten, but about one magnetic run in fifty ended in another state."}, "notes": ["The moments are spins alone, and a site's is that within a sphere whose radius is about 0.4 of its atom's shortest bond.", "Er is calculated as trivalent, with its 4f electrons held in the core, so their moment and levels are left out. Its PAW file is pslibrary's, regenerated with an added f projector that was set by agreement with VASP.", "r²SCAN puts the magnetic metals Cr, Fe and Co too low in energy beside many of their compounds, so one that has been made can seem unstable, most of all where that element is among its competing phases.", "r²SCAN can give a metal moments that are too large, or that the real one lacks, and can choose the wrong order."], "caution": "Some of these results are doubtful; see the notes after them.", "structure": {"cell": {"a": 4.087, "b": 5.299, "c": 8.328}, "sites": [["Er", "4i", 0, 0, 0.2945], ["Co", "4g", 0, 0.2858, 0], ["Al", "2b", 0, 0.5, 0.5]], "relaxed_in": "r²SCAN", "starting_structure": "a calculated one from the Open Quantum Materials Database"}, "values": {"magnetic_order_without_4f_moments": "antiferromagnetic", "kind_of_order_is_decided_in_this_method": true, "net_moment_without_4f_moments_μB_per_formula_unit": 0.0, "site_moments_without_4f_moments_μB": {"Co": [1.1, -1.1]}, "list_of_orders": [{"order": "the ground state's order (spins opposed in all of the Co–Co pairs at 3.03 Å, all at 4.10 Å and half at 4.60 Å)", "energy_meV_per_magnetic_atom": -13.6}, {"order": "spins opposed in all of the Co–Co pairs at 3.03 Å, none at 4.10 Å and half at 4.60 Å", "energy_meV_per_magnetic_atom": -6.9}, {"order": "spins opposed in none of the Co–Co pairs at 3.03 Å, none at 4.10 Å and all at 4.60 Å", "energy_meV_per_magnetic_atom": -6.6}, {"order": "parallel spins (0.8 μB on Co)", "energy_meV_per_magnetic_atom": 0}]}, "ground_state": {"method": "r²SCAN", "program": "our DFT code", "energy_above_hull_meV_per_atom": 5}, "notes_on_the_results": {"notes": ["By their coarse meshes of k-points, the list's energies can be several meV off.", "Spins are parallel out to 2.27 Å, and opposed in all of the Co–Co pairs at 3.03 Å and in all at 4.09 Å. The spins form (110) layers 1.4 to 1.9 Å apart, two up and two down.", "This is the lowest state found from 11 collinear starts. The list's distances and energies, per Co, are from rougher runs with fewer k-points, on the structure relaxed from parallel spins. With the two compared states relaxed and with the full k-points, this state lies 15.7 meV per Co below parallel spins. The list leaves out further states, from +16.0 up."]}}